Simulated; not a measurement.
{"series": "Capture at the levels of Ge_Si–v_Si in α-quartz SiO₂", "what_changes": "the charge", "about": "These values are gathered from the members' own records, and the series may have further members that aren't given here. A pair of members is compared in the methods that have both. The methods disagree on it if two put it in opposite orders, each by more than any stated margin, and it's otherwise too close to tell if one is within that margin. Signs are counted likewise. A percentage is null where the mean size is within the margin. Agreement between methods doesn't show that they're right.", "quantities": [{"quantity": "the level above the valence band, in eV", "methods_and_checks": ["DFT, in supercells of 120 to 224 sites, with the screened hybrid HSE06, r²SCAN with 1/ε∞ of exact exchange (DD-r²SCAN), the middle-range hybrid HISS and plain r²SCAN. Each has its own band edges and its own curves, along the line between the two charges' minima. A small v is a vacancy. HSE06's levels passed their lab check, missing 55 measured ones, mostly in Si, Ge and GaN, by 0.13 eV on average (10% of the gap), while HISS's and r²SCAN's failed it. HSE06's differences within a host missed by 0.14 eV, nearly their own mean size, its only three in oxides were about 0.4 eV too shallow, and no gate oxide or silicon nitride was checked."], "members": [{"member": "(+1/0)", "note": "Its own record has further notes. The search for starts, in HSE06 or r²SCAN, met a state well under its own lowest Ge_Si–v_Si(+1), at this charge or another, in which the host had rearranged further or another defect had formed. That state wasn't taken as a start.", "HSE06": 1.32, "DD-r²SCAN": 2.85, "HISS": 1.84, "r²SCAN": 0.53}, {"member": "(0/-1)", "note": "Its own record has further notes.", "HSE06": 3.53, "DD-r²SCAN": 5.11, "HISS": 4.21, "r²SCAN": 2.45}], "agreement": {"margin": 0.03, "all methods": {"on_each_member's_sign": {"agree": 2, "disagree": 0}, "on_each_pair's_order": {"disagree": 0}}, "DD-r²SCAN against HSE06": {"on_each_member's_sign": {"agree": 2, "disagree": 0}, "on_each_pair's_order": {"disagree": 0}, "mean_difference": 1.56, "mean_absolute_difference_as_percent_of_the_mean_size": 64.1, "mean_absolute_difference_in_changes_between_members_as_percent_of_their_mean_size": 2.3}, "HISS against HSE06": {"on_each_member's_sign": {"agree": 2, "disagree": 0}, "on_each_pair's_order": {"disagree": 0}, "mean_difference": 0.6, "mean_absolute_difference_as_percent_of_the_mean_size": 24.7, "mean_absolute_difference_in_changes_between_members_as_percent_of_their_mean_size": 7.2}, "r²SCAN against HSE06": {"on_each_member's_sign": {"agree": 2, "disagree": 0}, "on_each_pair's_order": {"disagree": 0}, "mean_difference": -0.935, "mean_absolute_difference_as_percent_of_the_mean_size": 38.6, "mean_absolute_difference_in_changes_between_members_as_percent_of_their_mean_size": 13.1}}}, {"quantity": "the mean of the two charges' relaxation energies, in eV", "methods_and_checks": ["DFT, in supercells of 120 to 224 sites, with the screened hybrid HSE06, r²SCAN with 1/ε∞ of exact exchange (DD-r²SCAN), the middle-range hybrid HISS and plain r²SCAN. Each has its own band edges and its own curves, along the line between the two charges' minima. A small v is a vacancy. These missed their lab check: 20 in HSE06, mostly in GaN, were too large by 0.17 eV on average (53% of their mean), as an offset and not a factor, though changes within a host were good to 28%."], "members": [{"member": "(+1/0)", "note": "Its own record has further notes. In r²SCAN the relaxation energy of Ge_Si–v_Si(+1) is from a calculated point that the curves leave out, where the carrier has partly spread.", "HSE06": 1.54, "DD-r²SCAN": 1.71, "HISS": 1.67}, {"member": "(0/-1)", "note": "Its own record has further notes.", "HSE06": 3.67, "DD-r²SCAN": 4.45, "HISS": 4.26, "r²SCAN": 3.06}]}, {"quantity": "the classical barrier to capturing a hole, in eV, where the level is in the gap and the curves give one under 2.5", "methods_and_checks": ["DFT, in supercells of 120 to 224 sites, with the screened hybrid HSE06, r²SCAN with 1/ε∞ of exact exchange (DD-r²SCAN), the middle-range hybrid HISS and plain r²SCAN. Each has its own band edges and its own curves, along the line between the two charges' minima. A small v is a vacancy. These missed their lab check: half of 16 in HSE06 were 0.12 to 2.3 eV where the measured activation energy is under 0.09, so a high one doesn't show that the real capture is slow."], "members": [{"member": "(+1/0)", "note": "Its own record has further notes. HSE06's, HISS's and r²SCAN's rest on an extended curve.", "HSE06": 0.0, "HISS": 0.01, "r²SCAN": 0.09}, {"member": "(0/-1)", "note": "Its own record has further notes.", "HSE06": 0.0, "HISS": 0.0, "r²SCAN": 0.0}]}]}